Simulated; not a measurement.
{"formula": "RhPt5Sn2", "space_group": "Pbam", "property": "orbital make-up of the electronic states", "method": {"name": "r²SCAN, with Löwdin's projections of the states", "program": "our DFT code", "known_error": "In our tests on 61 crystals, our DFT code and VASP agreed within 0.05 eV on a centre and 1 point on a share nine times in ten, but another choice of orbitals often changes a share by 10 to 60% of itself, and typically moves a centre by 0.1 eV, or by 0.3 for an early metal's d and 0.7 for a metal's p."}, "notes": ["Our DFT code projects the states on free atoms' orbitals, made orthogonal by Löwdin's method, and our own script averages over energy, so counts and shares are approximate.", "A shell's centre is the mean energy of the middle 80% of its filled states, over all its element's atoms, and its marks are the means around their 10% and 90% points. Its count includes its share of the bonds, so a formally empty shell has one too.", "Energies are from the Fermi level, and states are counted down to −12 eV, or −17 for Sn 5s and Sn 5p. A shell may have gaps between its marks, so its centre is a mean and needn't be a level. Weight in a distant band can pull a mark far out, and the centre too.", "Densities of states are of both spins, and are converged to about 5%, except beside narrow peaks and in dips. Those at the Fermi level are averaged over about 0.1 eV, so beside a steep edge they take in its tail.", "The rest of the states lies in shells that aren't named, such as most elements' outer s, or in no orbital, as between the atoms. Most metals' empty p shells aren't projected on, so their neighbours' counts and shares take in part of that weight.", "These states are calculated without spin–orbit coupling, which would split Pt 5d and Sn 5p."], "structure": {"cell": {"a": 5.678, "b": 11.357, "c": 3.986}, "sites": [["Rh", "2a", 0, 0, 0], ["Pt", "2c", 0, 0.5, 0], ["Pt", "4g", 0.0065, 0.2505, 0], ["Pt", "4h", 0.2469, 0.6256, 0.5], ["Sn", "4h", 0.2402, 0.8787, 0.5]], "relaxed_in": "r²SCAN", "starting_structure": "a calculated one from the Open Quantum Materials Database"}, "values": {"filled_shells": {"Rh 4d": {"electrons_per_atom": 8.4, "centre_eV": -2.33, "lower_mark_eV": -5.2, "upper_mark_eV": -0.6}, "Pt 5d": {"electrons_per_atom": 9.0, "centre_eV": -3.45, "lower_mark_eV": -5.8, "upper_mark_eV": -1.2}, "Sn 5s": {"electrons_per_atom": 1.4, "centre_eV": -8.05, "lower_mark_eV": -10.5, "upper_mark_eV": -1.0}, "Sn 5p": {"electrons_per_atom": 2.5, "centre_eV": -5.17, "lower_mark_eV": -7.5, "upper_mark_eV": -2.0}}, "states_at_the_fermi_level_per_eV_per_atom": 0.53, "mean_states_per_eV_per_atom_in_ranges_from_the_fermi_level": {"−1.5 to 0 eV": 0.89, "−0.3 to 0 eV": 0.61, "0 to 0.3 eV": 0.39, "0 to 1.5 eV": 0.39}, "shares_at_the_fermi_level_percent": {"Pt 5d": 72, "Rh 4d": 26, "Sn 5p": 1, "the rest": 1}, "states_at_the_fermi_level_per_eV_per_atom_of_its_element": {"Rh 4d": 1.11, "Pt 5d": 0.61, "Sn 5s": 0.002, "Sn 5p": 0.025}}, "ground_state": {"method": "r²SCAN", "program": "our DFT code", "energy_above_hull_meV_per_atom": 0, "magnetic_order": "none"}, "notes_on_the_results": {"notes": ["Within 1.5 eV of the Fermi level the density of states, per eV and atom and averaged over about 0.1 eV, is highest (1.44) at −1.45 eV. Within 1.5 eV of the Fermi level it is lowest (0.14) at +0.55 eV."]}, "run_times": {"this_property": ["Our DFT code, r²SCAN single point with density of states (16 atoms, 162 k-points, 1,224-point k-mesh for the density of states): 49 s on 16 vCPUs (AMD EPYC)."]}}